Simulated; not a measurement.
{"title": "Diffusion of Cu through NiSi₂, by Si vacancies", "series": ["Cu in silicides, on a non-metal's site", "Guests in NiSi₂, on the Si site"], "method": "Plane-wave PAW DFT in our DFT code, in a neutral periodic cell of the ideal crystal, of fixed size, at 0 K, with no zero-point energy or spin–orbit coupling. The learned potential PET-MAD-S 1.6 proposed starting structures, and gives none of the values. r²SCAN relaxed them with quicker settings: a 2×2×2 k-mesh, a smearing of 0.2 eV, coarser grids, larger cores for a host's late metals, and plane waves that fade out around 390 eV. r²SCAN's energies are single points at those structures, on a 5×5×5 mesh (interpolated from a coarser one) with that cutoff at 510 eV and a search for lower electronic and magnetic states, and are extrapolated from a smearing of 0.1 eV to none. PBEsol, RPBE and optB86b-vdW gave single points on the coarse mesh, with spin only where r²SCAN has moments and with those structures stretched to each one's own lattice, and take r²SCAN's correction for the mesh.", "search": "The potential found 12 forms and tried 65 paths between them. r²SCAN then made 14 relaxations, screened the saddles that could matter by single points, and made 7 climbing-image elastic bands, from bent starts. No saddle's vibrations were calculated. The search allows one vacancy, within 4.9 Å of the guest, and at most one host atom on a wrong site, so it leaves out clusters of vacancies. This is diffusion through the perfect lattice, while in a real film grain boundaries are often much faster.", "definitions": "The migration barrier is the highest saddle of the lowest path found on which the guest can travel without end, over the defect's lowest form. The pair has to travel as a whole, so the vacancy must also get round the guest, or leave it and come back. A binding energy is positive where the two attract. The activation energies are the highest saddle over the lone guest on its site, with and without the cost of making the vacancy, and hold at low temperature while few guests are paired. But where a vacancy costs less than the binding energy, most guests on these sites are paired in equilibrium, so the one with equilibrium vacancies counts from the pair, and equals the migration barrier. Clusters aren't allowed for. A guest that prefers another sort of site has to pay that difference too. A removed host atom goes to a reservoir at either of two limits. Each is where the host meets that pure element (face-centred cubic Ni; diamond-cubic Si) or, if that comes first, where the other element's vacancies cost nothing. Each method has its own limits, which are named as in r²SCAN. These are outer bounds, which ignore antisites, the host's other compounds and any that the guest would form. A relaxation volume is by how much the defect would swell a free crystal, and directions are on the conventional cell's three axes.", "known_errors": "Against measurements, the main method's activation energies with equilibrium vacancies, taken at a pure element's chemical potential or midway between the two and not at these records' narrower limits, were 51% off on average (2.25 eV, and at worst 101% too high, for Mo in MoSi₂) for 10 cases in TiC, ZrC, NbC, NiAl, MoSi₂, TiSi₂, CoSi₂ and TiN, and 9 were too high. That misses our mark for the values. The other functionals erred alike. The cell's size and the search's limits explain a part. The rest, which wasn't tested, is probably that real samples are off stoichiometry, and diffuse by clusters of defects or along boundaries. So diffusion in a real film may be many decades faster. The barrier wasn't checked apart from the other terms. In tests, a final mesh 1.6 times as dense moved 9 barriers by 0.01 eV on average (0.4% of their size, and 0.03 eV at most), and 21 vacancies' formation energies by 0.03 eV on average (1.4% of their size, and 0.13 eV at most). Cells of twice the size moved 14 barriers by 0.09 eV on average (3.0% of their size, and 0.39 eV at most), and 12 vacancies' formation energies by 0.07 eV on average (2.3% of their size, and 0.29 eV at most). VASP in our DFT code's place moved 7 barriers by 0.01 eV on average (0.3% of their size, and 0.02 eV at most), and 4 vacancies' formation energies by 0.01 eV on average (0.3% of their size, and 0.02 eV at most). The search can miss a lower path or form. Of 53 routes that a test searched again, twice as hard and with other potentials, 4 ended with a saddle or a resting form over 0.1 eV lower, and 2 with one that much higher, by up to 23% of the barrier. Binding energies are less sure in proportion. The denser mesh moved 7 of them by 0.03 eV on average (9% of their size, and 0.06 eV at most), and the larger cells moved 10 by 0.04 eV (10%, and 0.14 eV at most).", "host": {"name": "NiSi₂", "structure": "fluorite", "space_group": "Fm-3m (225)", "r²SCAN lattice constants, Å": [5.386, 5.386, 5.386], "r²SCAN bulk modulus, GPa": 161, "supercell": "192 sites, at least 15.23 Å from their images", "formation energy, eV per atom": {"r²SCAN": -0.35, "PBEsol": -0.45, "RPBE": -0.31, "optB86b-vdW": -0.33}, "r²SCAN mean Bader charges, e": {"Ni": -0.97, "Si": 0.49}, "r²SCAN chemical potentials, in eV from the pure elements'": {"Ni-rich (where Si vacancies cost nothing)": {"Ni": -0.71, "Si": -0.17}, "Si-rich": {"Ni": -1.05, "Si": 0.0}}}, "values": {"migration barrier, eV": {"r²SCAN": 1.59, "PBEsol": 1.51, "RPBE": 1.27, "optB86b-vdW": 1.37}, "vacancy's formation energy, eV": {"against pure Si": {"r²SCAN": 0.17, "PBEsol": 0.71, "RPBE": 0.59, "optB86b-vdW": 0.56}, "Ni-rich (where Si vacancies cost nothing)": {"r²SCAN": 0.0, "PBEsol": 0.03, "RPBE": 0.12, "optB86b-vdW": 0.07}, "Si-rich": {"r²SCAN": 0.17, "PBEsol": 0.71, "RPBE": 0.59, "optB86b-vdW": 0.56}}, "activation energy with equilibrium vacancies, eV": {"Ni-rich (where Si vacancies cost nothing)": {"r²SCAN": 1.79, "PBEsol": 1.78, "RPBE": 1.63, "optB86b-vdW": 1.71}, "Si-rich": {"r²SCAN": 1.95, "PBEsol": 2.46, "RPBE": 2.1, "optB86b-vdW": 2.2}}, "binding energy of the lowest pair, eV": {"r²SCAN": -0.2, "PBEsol": -0.24, "RPBE": -0.25, "optB86b-vdW": -0.26}, "activation energy at a fixed concentration of vacancies, eV": {"r²SCAN": 1.79, "PBEsol": 1.75, "RPBE": 1.51, "optB86b-vdW": 1.64}, "r²SCAN binding energy of a pair 4.66 Å apart, eV": -0.2, "the path's highest hop that moves the guest": {"in which": "the guest moves 2.77 Å", "its top over the lowest pair, eV": {"r²SCAN": 1.59, "PBEsol": 1.51, "RPBE": 1.27, "optB86b-vdW": 1.37}}, "directions": "That barrier is for travel in all three dimensions.", "agreement": "r²SCAN, PBEsol, RPBE and optB86b-vdW put the migration barrier from 1.27 to 1.59 eV, a spread of 20% of r²SCAN's value."}, "rates": {"about": "Each is log₁₀ of a rate in s⁻¹, as ν exp(−E/kT) with that functional's energy. ν is 3.2 THz, the frequency in a sine-shaped well of the limiting hop's r²SCAN height, length and mass. That leaves out the entropy and the number of equivalent hops, which can add two or more decades, and an error of 0.1 eV is 0.75 decades at 400 °C.", "one pair's passages over the highest saddle": {"100 °C": {"r²SCAN": -9.0, "PBEsol": -7.8, "RPBE": -4.6, "optB86b-vdW": -6.1}, "400 °C": {"r²SCAN": 0.6, "PBEsol": 1.2, "RPBE": 3.0, "optB86b-vdW": 2.2}, "800 °C": {"r²SCAN": 5.0, "PBEsol": 5.4, "RPBE": 6.6, "optB86b-vdW": 6.0}}}, "the lowest form, in r²SCAN": {"form": "The guest is on a site of Si, 0.0 Å from its centre. Empty site: Si (4.7 Å from the guest).", "guest's nearest atoms' distances, Å": {"Ni": [2.45, 2.46, 2.46, 2.46], "Si": [2.59, 2.6, 2.6, 2.6, 2.6, 2.6]}, "guest's Bader charge, e": 0.08, "guest's Bader volume, Å³": 12.1, "guest's moment, μB": 0.0, "relaxation volume, Å³": -13.6, "atoms around the guest (x y z from it, Å)": "Ni 1.42 1.42 -1.42; Ni 1.42 -1.42 1.42; Ni -1.42 1.42 1.42; Ni -1.42 -1.42 -1.42; Si 0.00 -2.59 0.00; Si -2.60 0.00 0.00; Si 0.00 0.00 -2.60; Si 0.02 0.02 2.60; Si 2.60 0.02 0.02; Si 0.01 2.60 0.02"}, "the highest saddle, in r²SCAN": {"on a hop in which": "the guest moves 2.77 Å", "guest's nearest atoms' distances, Å": {"Ni": [2.31, 2.31, 2.97, 2.97], "Si": [2.55, 2.55, 2.55, 2.55]}, "guest's Bader charge, e": 0.17, "guest's Bader volume, Å³": 13.5, "guest's moment, μB": 0.0, "relaxation volume, Å³": -9.3, "atoms around the guest (x y z from it, Å)": "Ni 2.06 -1.04 0.00; Ni -1.04 2.06 0.00; Si -2.12 0.52 -1.31; Si 0.52 -2.12 -1.31; Si -2.12 0.52 1.31; Si 0.52 -2.12 1.31; Ni -0.90 -0.90 2.68; Ni -0.90 -0.90 -2.69; Si -2.20 -2.20 1.34; Si -2.20 -2.20 -1.34; Si 3.09 0.48 1.33; Si 0.48 3.09 1.33; Si 3.09 0.48 -1.33; Si 0.48 3.09 -1.33"}, "path": {"about": "Energies here are r²SCAN's with the quicker settings, over form A, which is the lowest with the final ones. These hops can be repeated without end, and each round advances the guest by 1.9 Å along [1 0 -1] on average.", "forms": {"A": {"energy, eV": 0.0, "form": "The guest is on a site of Si, 0.0 Å from its centre. Empty site: Si (4.7 Å from the guest)."}, "B": {"energy, eV": 0.19, "form": "The guest is on a site of Si, 0.02 Å from its centre. Empty site: Si (3.8 Å from the guest)."}, "C": {"energy, eV": 0.6, "form": "The guest is on a site of Si, 0.04 Å from its centre. Empty site: Si (2.7 Å from the guest)."}}, "hops": [{"from": "A", "to": "B", "in which": "an atom of Si moves 2.49 Å", "top, eV": 1.47}, {"from": "B", "to": "C", "in which": "an atom of Si moves 2.49 Å", "top, eV": 1.47}, {"from": "C", "to": "C", "in which": "the guest moves 2.77 Å", "top, eV": 1.62}, {"from": "C", "to": "B", "in which": "an atom of Si moves 2.49 Å", "top, eV": 1.47}, {"from": "B", "to": "A", "in which": "an atom of Si moves 2.49 Å", "top, eV": 1.47}]}, "run_times": ["r²SCAN relaxation of the perfect supercell, in our DFT code (192 atoms): 103 s on 16 vCPUs (AMD EPYC).", "r²SCAN single points at the full cutoff, on the fine mesh with a search for lower electronic states, and on the coarse mesh, in our DFT code, 8 runs (191 to 192 atoms): 65 to 74 s each on one H100.", "single points in PBEsol, RPBE, optB86b-vdW, in our DFT code, 4 runs (191 to 192 atoms): 13 to 42 s each on one H100.", "relaxations of a reference crystal or molecule in each functional, in our DFT code, 8 runs (1 to 8 atoms): 6 to 19 s each on 8 vCPUs (AMD EPYC).", "a search for forms and paths with the learned potential PET-MAD-S 1.6, which only proposes structures (191 atoms): 1,992 s on 16 vCPUs (AMD EPYC).", "a stretch of the search for the lowest path, which is many r²SCAN relaxations and elastic bands, in our DFT code (191 atoms): 194 s on one H100.", "a search for single sites' forms with the learned potential PET-MAD-S 1.6, which only proposes structures, 2 runs (191 to 192 atoms): 160 to 417 s each on 8 vCPUs (AMD EPYC, Intel Xeon).", "r²SCAN relaxations of one site, in our DFT code, 2 runs (191 to 192 atoms): 117 to 251 s each on 8 vCPUs (AMD EPYC)."]}